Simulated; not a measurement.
{"material": "ScNiSi on Ge(001)", "family": "metallic compounds on silicon and germanium", "design": {"semiconductor": "Ge", "face": "(001)", "contact": "ScNiSi"}, "name": "ScNiSi on Ge(001)", "semiconductor": "Ge", "semiconductor_face": "(001)", "contact": "ScNiSi", "contact_structure": "relaxed from COD 1523283", "contact_space_group": "Pnma", "spin": "none, so any magnetic order is left out", "terminating_element": null, "segregated_element": null, "method": "Periodic cells of alternating semiconductor and contact, each with two interfaces and its own orientation of the contact, which takes the strain. The learned potential PET-MAD chose each cell's endings and arrangement. Our DFT code then relaxed all but the semiconductor's middle in r²SCAN (PAW, 480 eV). A barrier joins r²SCAN's Fermi level to the bulk's HSE06 band edges through the electrostatic potential in that middle, with spin–orbit coupling in the valence edge. It and the interface energy are means of the cell's two interfaces. The interface energy is against the bulk semiconductor and the strained contact, whose strain energy is the learned potential's, at the chemical potentials given, which are in the middle of any range that is left free, and against the pure element for any added atoms. That with no reservoir has each cell at the potentials that favour it least, of those that the two crystals allow. A relaxation has settled once its forces are under 0.12 eV/Å and the next step promises under 0.03 eV, or once they are under 0.35 eV/Å and two steps have gained under 0.03 eV.", "check_against_measurements": {"summary": "This method failed its comparison with measurements on such contacts. Against published barriers of 12 compound contacts on Si and Ge, half of them sputtered nitrides and most with one reading, it was 0.30 eV off (root mean square). The difference between two contacts was 0.36 eV off, which is worse than the 0.26 eV of predicting none, and had the right sign in only 7 of 18 pairs that differ by 0.2 eV or more. Three of the nitrides, including the worst miss, had an amorphous layer at the interface, which the calculation lacks, but it fails without them too. SiGe and interface energies are unchecked. So these values are this method's, and aren't known to be a real contact's.", "properties": {}}, "known_limit": "In the comparison with measurements, six of the seven contacts on Ge whose electron barriers were calculated under 0.35 eV measure 0.49 to 0.60 eV. So a low calculated electron barrier on Ge, or a high one for holes, is probably not a real contact's.", "notes": ["every interface is clean and at 0 K; the search lets the outer 3 to 4 Å of each crystal mix, which for a reactive metal can take up most or all of the contact, as that may be only 11 Å thick", "the search is short and can miss the lowest arrangement, and the barriers have no image lowering or band bending", "the k-mesh is shifted to leave out the zone's centre, so states at a band's very edge aren't sampled; a negative barrier means that the Fermi level lies in the band, and its size is rough", "VASP supplied the band edges' small steps from the k-mesh to the true extrema, and the spin–orbit shift"], "caution": "Some of these results are doubtful; see the notes after them.", "electron_barrier_eV": 0.45, "hole_barrier_eV": 0.2, "hse06_band_gap_eV": 0.65, "interface_energy_J_per_m2": 0.61, "interface_energy_with_no_reservoir_J_per_m2": 2.06, "values_are": "means over the cells", "cells_without_a_result": 0, "barrier_standard_error_eV": 0.1, "barrier_standard_error_is": "from the 0.14 eV by which such a contact's cells usually scatter", "chemical_potentials_against_the_elements_eV": {"Ge": 0.0, "Sc": -0.92, "Ni": -0.92, "Si": -0.92}, "cells": [{"contact_face": "(001)", "contact_strains_percent": [0.6, -6.1], "area_angstrom2": 96.6, "formula": "Ge91Ni33Sc42Si32", "electron_barrier_eV": 0.47, "hole_barrier_eV": 0.18, "interface_energy_J_per_m2": 0.54, "rough_electron_barriers_at_the_semiconductors_upper_and_lower_faces_from_the_field_in_its_middle_eV": [0.6, 0.35], "depth_of_the_deepest_atom_whose_bonding_differs_from_the_bulks_angstrom": 4.3, "k_mesh": [4, 2, 1], "largest_force_eV_per_angstrom": 0.094, "relaxation_settled": true, "thickest_mixed_layer_angstrom": 1.8, "contact_atoms": 107, "contact_atoms_over_3.6_angstrom_from_the_semiconductors": 72, "structure_from_the_learned_potential": {"lattice_angstrom": [[8.027, 0.0, 0.0], [0.0, 12.04, 0.0], [-2.027, 5.352, 37.067]], "species": ["Si", "Si", "Si", "Ni", "Si", "Ni", "Ni", "Ni", "Ni", "Ni", "Si", "Si", "Si", "Si", "Ni", "Ni", "Sc", "Sc", "Sc", "Sc", "Sc", "Sc", "Sc", "Sc", "Ge", "Ge", "Ge", "Ge", "Ge", "Ge", "Ge", "Ge", "Ni", "Ge", "Ge", "Ge", "Ge", "Ge", "Ge", "Ge", "Ge", "Ge", "Ge", "Ge", "Ge", "Ge", "Ge", "Ge", "Ge", "Ge", "Ge", "Ge", "Ge", "Ge", "Ge", "Ge", "Ge", "Ge", "Ge", "Ge", "Ge", "Ge", "Ge", "Ge", "Ge", "Ge", "Ge", "Ge", "Ge", "Ge", "Ge", "Ge", "Ge", "Ge", "Ge", "Ge", "Ge", "Ge", "Ge", "Ge", "Ge", "Ge", "Ge", "Ge", "Ge", "Ge", "Ge", "Ge", "Ge", "Ge", "Ge", "Ge", "Ge", "Ge", "Ge", "Ge", "Ge", "Ge", "Ge", "Ge", "Ge", "Ge", "Ge", "Ge", "Ge", "Ge", "Ge", "Ge", "Sc", "Sc", "Ge", "Ge", "Ge", "Ge", "Ge", "Ge", "Ge", "Ge", "Sc", "Sc", "Sc", "Sc", "Sc", "Sc", "Sc", "Sc", "Ni", "Ni", "Si", "Si", "Si", "Si", "Ni", "Ni", "Ni", "Ni", "Si", "Si", "Ni", "Ni", "Si", "Si", "Sc", "Sc", "Sc", "Sc", "Sc", "Sc", "Sc", "Sc", "Si", "Si", "Si", "Si", "Ni", "Ni", "Ni", "Ni", "Ni", "Ni", "Ni", "Ni", "Si", "Si", "Si", "Si", "Sc", "Sc", "Sc", "Sc", "Sc", "Sc", "Sc", "Sc", "Si", "Si", "Si", "Si", "Ni", "Ni", "Ni", "Ni", "Ni", "Ni", "Ni", "Ni", "Si", "Si", "Si", "Si", "Sc", "Sc", "Sc", "Sc", "Sc", "Sc", "Sc", "Sc"], "cartesian_positions_angstrom": [[8.036, 2.859, -12.837], [4.016, 2.842, -12.827], [4.023, 8.932, -12.645], [8.047, 5.256, -12.67], [8.036, 8.934, -12.635], [4.028, 5.224, -12.614], [8.031, 11.315, -12.698], [4.025, 11.322, -12.681], [6.017, 2.988, -11.679], [2.016, 2.983, -11.637], [6.053, 5.329, -11.554], [2.009, 5.336, -11.535], [2.008, 11.28, -11.568], [6.032, 11.294, -11.548], [2.018, 8.946, -11.393], [6.024, 8.952, -11.388], [0.036, 1.099, -10.747], [3.995, 1.138, -10.692], [4.017, 7.138, -10.588], [0.023, 7.143, -10.572], [8.041, 4.068, -10.063], [4.046, 4.103, -9.924], [4.013, 10.227, -9.926], [8.039, 10.18, -9.887], [6.064, 2.344, -9.363], [2.0, 2.388, -9.272], [5.999, 5.9, -9.13], [2.063, 5.862, -9.069], [2.077, 8.456, -8.92], [5.968, 8.486, -8.915], [2.019, 11.962, -8.728], [6.026, 11.951, -8.734], [8.025, 5.68, -7.912], [8.035, 8.088, -7.387], [6.305, 3.94, -7.463], [4.021, 8.154, -7.234], [1.176, 3.759, -7.255], [8.038, 12.001, -7.131], [4.023, 12.072, -7.12], [3.736, 4.079, -7.076], [4.002, 2.063, -5.667], [3.999, 6.095, -5.703], [4.015, 10.076, -5.688], [0.02, 2.04, -5.742], [0.012, 6.012, -5.659], [0.003, 9.984, -5.714], [6.02, 10.033, -4.257], [6.02, 2.007, -4.257], [6.02, 6.02, -4.257], [2.007, 10.033, -4.257], [2.007, 2.007, -4.257], [2.007, 6.02, -4.257], [6.02, 12.04, -2.838], [6.02, 4.013, -2.838], [6.02, 8.027, -2.838], [2.007, 12.04, -2.838], [2.007, 4.013, -2.838], [2.007, 8.027, -2.838], [0.0, 8.027, -1.419], [0.0, 0.0, -1.419], [0.0, 4.013, -1.419], [4.013, 8.027, -1.419], [4.013, 0.0, -1.419], [4.013, 4.013, -1.419], [0.0, 10.033, 0.0], [0.0, 2.007, 0.0], [0.0, 6.02, 0.0], [4.013, 10.033, 0.0], [4.013, 2.007, 0.0], [4.013, 6.02, 0.0], [2.007, 6.02, 1.419], [2.007, 10.033, 1.419], [2.007, 2.007, 1.419], [6.02, 6.02, 1.419], [6.02, 10.033, 1.419], [6.02, 2.007, 1.419], [2.007, 8.027, 2.838], [2.007, 12.04, 2.838], [2.007, 4.013, 2.838], [6.02, 8.027, 2.838], [6.02, 12.04, 2.838], [6.02, 4.013, 2.838], [4.013, 4.013, 4.257], [4.013, 8.027, 4.257], [4.013, 0.0, 4.257], [8.027, 4.013, 4.257], [8.027, 8.027, 4.257], [8.027, 0.0, 4.257], [4.009, 6.023, 5.748], [4.009, 10.013, 5.676], [4.013, 2.039, 5.723], [8.024, 5.956, 5.667], [8.022, 10.048, 5.632], [8.026, 2.043, 5.719], [6.046, 9.906, 7.06], [1.969, 9.905, 7.06], [6.053, 5.938, 7.15], [1.964, 5.943, 7.154], [2.005, 2.271, 7.194], [6.019, 2.271, 7.193], [6.019, 0.073, 8.268], [1.997, 0.073, 8.268], [6.747, 7.846, 8.485], [1.259, 7.849, 8.487], [1.994, 4.211, 8.989], [6.026, 4.209, 8.988], [4.007, 0.186, 9.766], [8.02, 0.215, 9.768], [2.044, 9.839, 10.006], [5.966, 9.839, 10.006], [4.003, 4.678, 10.743], [8.017, 4.689, 10.781], [4.006, 8.213, 11.17], [-0.008, 8.192, 11.248], [4.004, 2.171, 11.298], [-0.009, 2.183, 11.313], [8.017, 10.676, 11.714], [4.004, 10.687, 11.762], [1.996, 6.467, 11.971], [6.009, 6.467, 11.97], [1.99, 0.42, 12.367], [6.018, 0.42, 12.368], [6.006, 3.465, 12.727], [2.001, 3.465, 12.727], [6.017, 9.429, 13.131], [1.991, 9.429, 13.131], [8.017, 5.177, 13.564], [4.004, 5.181, 13.565], [4.002, 7.539, 13.708], [8.015, 7.538, 13.748], [4.002, 1.729, 13.771], [8.016, 1.726, 13.778], [-0.005, 11.44, 13.984], [4.008, 11.452, 13.999], [1.998, 1.552, 14.889], [6.007, 1.552, 14.888], [6.012, 5.236, 14.805], [1.996, 5.236, 14.805], [5.999, 7.581, 14.905], [2.004, 7.581, 14.904], [6.015, 11.222, 15.156], [1.999, 11.222, 15.156], [8.016, 3.494, 15.772], [8.018, 9.45, 15.84], [4.003, 3.493, 15.77], [4.005, 9.446, 15.832], [8.02, 0.46, 16.514], [8.018, 6.43, 16.394], [4.006, 0.458, 16.518], [4.004, 6.428, 16.39], [1.998, 2.25, 17.234], [1.999, 8.183, 17.217], [6.01, 2.249, 17.234], [6.008, 8.182, 17.216], [1.999, 10.566, 17.435], [1.996, 4.66, 17.239], [6.013, 10.566, 17.436], [6.01, 4.66, 17.24], [8.016, 2.27, 18.46], [8.015, 8.338, 18.394], [4.003, 2.269, 18.462], [4.003, 8.335, 18.398], [8.019, 10.714, 18.606], [8.016, 4.658, 18.484], [4.004, 10.711, 18.605], [4.002, 4.657, 18.483], [1.998, 0.436, 19.387], [1.996, 6.428, 19.33], [6.01, 0.435, 19.386], [6.009, 6.428, 19.33], [1.998, 9.454, 19.984], [1.996, 3.431, 19.929], [6.01, 9.454, 19.981], [6.011, 3.431, 19.927], [8.014, 1.67, 20.806], [8.015, 7.682, 20.731], [4.005, 1.672, 20.808], [4.002, 7.677, 20.734], [8.023, 11.325, 20.917], [8.017, 5.288, 20.841], [4.002, 11.327, 20.917], [4.002, 5.282, 20.838], [1.994, 1.624, 22.027], [1.991, 7.59, 21.923], [6.008, 1.638, 22.034], [6.01, 7.595, 21.926], [1.999, 11.257, 22.118], [1.997, 5.197, 22.047], [6.012, 11.27, 22.1], [6.009, 5.197, 22.043], [8.018, 3.438, 22.882], [8.019, 9.475, 22.845], [4.0, 3.44, 22.888], [4.001, 9.471, 22.84], [8.02, 0.475, 23.544], [8.016, 6.453, 23.463], [4.004, 0.477, 23.546], [4.002, 6.451, 23.462]]}, "structure_relaxed_in_r2scan": {"lattice_angstrom": [[8.027, 0.0, 0.0], [0.0, 12.04, 0.0], [-2.02, 5.377, 37.06]], "species": ["Si", "Si", "Si", "Ni", "Si", "Ni", "Ni", "Ni", "Ni", "Ni", "Si", "Si", "Si", "Si", "Ni", "Ni", "Sc", "Sc", "Sc", "Sc", "Sc", "Sc", "Sc", "Sc", "Ge", "Ge", "Ge", "Ge", "Ge", "Ge", "Ge", "Ge", "Ni", "Ge", "Ge", "Ge", "Ge", "Ge", "Ge", "Ge", "Ge", "Ge", "Ge", "Ge", "Ge", "Ge", "Ge", "Ge", "Ge", "Ge", "Ge", "Ge", "Ge", "Ge", "Ge", "Ge", "Ge", "Ge", "Ge", "Ge", "Ge", "Ge", "Ge", "Ge", "Ge", "Ge", "Ge", "Ge", "Ge", "Ge", "Ge", "Ge", "Ge", "Ge", "Ge", "Ge", "Ge", "Ge", "Ge", "Ge", "Ge", "Ge", "Ge", "Ge", "Ge", "Ge", "Ge", "Ge", "Ge", "Ge", "Ge", "Ge", "Ge", "Ge", "Ge", "Ge", "Ge", "Ge", "Ge", "Ge", "Ge", "Ge", "Ge", "Ge", "Ge", "Ge", "Ge", "Ge", "Sc", "Sc", "Ge", "Ge", "Ge", "Ge", "Ge", "Ge", "Ge", "Ge", "Sc", "Sc", "Sc", "Sc", "Sc", "Sc", "Sc", "Sc", "Ni", "Ni", "Si", "Si", "Si", "Si", "Ni", "Ni", "Ni", "Ni", "Si", "Si", "Ni", "Ni", "Si", "Si", "Sc", "Sc", "Sc", "Sc", "Sc", "Sc", "Sc", "Sc", "Si", "Si", "Si", "Si", "Ni", "Ni", "Ni", "Ni", "Ni", "Ni", "Ni", "Ni", "Si", "Si", "Si", "Si", "Sc", "Sc", "Sc", "Sc", "Sc", "Sc", "Sc", "Sc", "Si", "Si", "Si", "Si", "Ni", "Ni", "Ni", "Ni", "Ni", "Ni", "Ni", "Ni", "Si", "Si", "Si", "Si", "Sc", "Sc", "Sc", "Sc", "Sc", "Sc", "Sc", "Sc"], "cartesian_positions_angstrom": [[8.028, 2.876, -12.816], [4.011, 2.882, -12.787], [4.018, 8.913, -12.657], [8.037, 5.241, -12.703], [8.029, 8.896, -12.647], [4.018, 5.254, -12.676], [8.03, 11.254, -12.734], [4.017, 11.274, -12.738], [6.024, 2.95, -11.657], [1.998, 2.947, -11.628], [6.032, 5.275, -11.569], [2.01, 5.279, -11.558], [2.017, 11.285, -11.608], [6.016, 11.286, -11.601], [2.013, 8.986, -11.428], [6.02, 8.98, -11.42], [0.017, 1.065, -10.767], [3.999, 1.116, -10.713], [4.009, 7.101, -10.624], [0.013, 7.103, -10.619], [8.025, 4.041, -10.044], [4.035, 4.072, -9.897], [4.016, 10.235, -9.923], [8.027, 10.19, -9.896], [6.065, 2.304, -9.351], [1.983, 2.331, -9.292], [5.977, 5.909, -9.159], [2.063, 5.884, -9.116], [2.06, 8.471, -8.966], [5.971, 8.484, -8.949], [1.992, 11.926, -8.58], [6.03, 11.918, -8.594], [8.023, 5.722, -7.945], [8.034, 8.108, -7.428], [6.335, 3.944, -7.451], [4.012, 8.169, -7.243], [1.244, 3.804, -7.289], [8.022, 12.028, -7.032], [4.015, 12.098, -7.06], [3.76, 4.078, -7.018], [4.01, 2.08, -5.631], [4.003, 6.105, -5.694], [4.014, 10.076, -5.689], [0.01, 2.11, -5.732], [0.009, 5.999, -5.673], [0.0, 9.96, -5.711], [6.02, 10.033, -4.257], [6.02, 2.007, -4.257], [6.02, 6.02, -4.257], [2.007, 10.033, -4.257], [2.007, 2.007, -4.257], [2.007, 6.02, -4.257], [6.02, 12.04, -2.838], [6.02, 4.013, -2.838], [6.02, 8.027, -2.838], [2.007, 12.04, -2.838], [2.007, 4.013, -2.838], [2.007, 8.027, -2.838], [0.0, 8.027, -1.419], [0.0, 0.0, -1.419], [0.0, 4.013, -1.419], [4.013, 8.027, -1.419], [4.013, 0.0, -1.419], [4.013, 4.013, -1.419], [0.0, 10.033, 0.0], [0.0, 2.007, 0.0], [0.0, 6.02, 0.0], [4.013, 10.033, 0.0], [4.013, 2.007, 0.0], [4.013, 6.02, 0.0], [2.007, 6.02, 1.419], [2.007, 10.033, 1.419], [2.007, 2.007, 1.419], [6.02, 6.02, 1.419], [6.02, 10.033, 1.419], [6.02, 2.007, 1.419], [2.007, 8.027, 2.838], [2.007, 12.04, 2.838], [2.007, 4.013, 2.838], [6.02, 8.027, 2.838], [6.02, 12.04, 2.838], [6.02, 4.013, 2.838], [4.013, 4.013, 4.257], [4.013, 8.027, 4.257], [4.013, 0.0, 4.257], [8.027, 4.013, 4.257], [8.027, 8.027, 4.257], [8.027, 0.0, 4.257], [4.011, 6.028, 5.735], [4.011, 10.018, 5.682], [4.012, 2.023, 5.688], [8.025, 5.971, 5.669], [8.025, 10.058, 5.634], [8.026, 2.02, 5.682], [6.053, 9.928, 7.064], [1.97, 9.927, 7.066], [6.053, 5.889, 7.138], [1.968, 5.89, 7.141], [2.001, 2.293, 7.126], [6.023, 2.292, 7.124], [6.025, 0.106, 8.28], [1.995, 0.106, 8.28], [6.741, 7.855, 8.424], [1.275, 7.855, 8.425], [1.998, 4.15, 9.019], [6.02, 4.148, 9.016], [4.008, 0.181, 9.807], [8.022, 0.195, 9.808], [2.029, 9.833, 10.002], [5.983, 9.831, 10.001], [4.008, 4.731, 11.06], [8.02, 4.736, 10.965], [4.005, 8.235, 11.119], [-0.008, 8.191, 11.233], [4.004, 2.22, 11.331], [-0.01, 2.216, 11.333], [8.018, 10.662, 11.734], [4.005, 10.676, 11.768], [1.984, 6.48, 12.033], [6.026, 6.48, 12.034], [1.999, 0.433, 12.3], [6.01, 0.434, 12.3], [6.021, 3.494, 12.806], [1.989, 3.494, 12.806], [6.005, 9.426, 13.112], [2.004, 9.426, 13.112], [8.018, 5.291, 13.716], [4.004, 5.282, 13.699], [4.004, 7.572, 13.738], [8.018, 7.584, 13.762], [4.004, 1.71, 13.793], [8.017, 1.681, 13.793], [-0.009, 11.43, 13.953], [4.005, 11.462, 13.972], [2.004, 1.553, 14.935], [6.003, 1.552, 14.935], [6.009, 5.225, 14.916], [2.0, 5.224, 14.917], [6.007, 7.574, 14.922], [2.002, 7.573, 14.922], [6.015, 11.243, 15.119], [1.994, 11.243, 15.119], [8.017, 3.473, 15.779], [8.018, 9.463, 15.832], [4.004, 3.476, 15.788], [4.004, 9.455, 15.812], [8.018, 0.455, 16.511], [8.018, 6.45, 16.42], [4.004, 0.454, 16.514], [4.004, 6.443, 16.422], [1.998, 2.248, 17.251], [2.0, 8.198, 17.246], [6.01, 2.248, 17.251], [6.008, 8.198, 17.246], [1.998, 10.572, 17.387], [1.997, 4.614, 17.283], [6.01, 10.574, 17.387], [6.011, 4.615, 17.282], [8.017, 2.26, 18.476], [8.018, 8.318, 18.44], [4.004, 2.263, 18.478], [4.003, 8.316, 18.445], [8.017, 10.69, 18.567], [8.017, 4.641, 18.498], [4.004, 10.686, 18.566], [4.004, 4.641, 18.5], [1.998, 0.41, 19.379], [1.996, 6.415, 19.342], [6.01, 0.41, 19.38], [6.01, 6.415, 19.341], [1.996, 9.44, 19.974], [1.997, 3.409, 19.949], [6.012, 9.436, 19.97], [6.011, 3.409, 19.95], [8.02, 1.642, 20.81], [8.017, 7.662, 20.759], [4.002, 1.643, 20.81], [4.002, 7.662, 20.761], [8.018, 11.31, 20.876], [8.016, 5.286, 20.818], [4.002, 11.31, 20.875], [4.003, 5.287, 20.818], [1.998, 1.628, 22.052], [1.995, 7.608, 21.959], [6.011, 1.618, 22.046], [6.011, 7.603, 21.952], [1.997, 11.282, 22.07], [1.996, 5.219, 22.025], [6.011, 11.273, 22.063], [6.009, 5.22, 22.026], [8.013, 3.451, 22.849], [8.024, 9.487, 22.842], [4.008, 3.452, 22.852], [3.994, 9.485, 22.837], [8.016, 0.48, 23.533], [8.02, 6.471, 23.467], [4.006, 0.48, 23.532], [3.997, 6.471, 23.467]]}}, {"contact_face": "(011)", "contact_strains_percent": [0.6, -6.1], "area_angstrom2": 96.6, "formula": "Ge100Ni33Sc42Si32", "electron_barrier_eV": 0.43, "hole_barrier_eV": 0.22, "interface_energy_J_per_m2": 0.68, "depth_of_the_deepest_atom_whose_bonding_differs_from_the_bulks_angstrom": 5.7, "k_mesh": [4, 2, 1], "largest_force_eV_per_angstrom": 0.087, "relaxation_settled": true, "thickest_mixed_layer_angstrom": 2.2, "contact_atoms": 107, "contact_atoms_over_3.6_angstrom_from_the_semiconductors": 72, "structure_from_the_learned_potential": {"lattice_angstrom": [[8.027, 0.0, 0.0], [0.0, 12.04, 0.0], [2.717, 1.156, 39.242]], "species": ["Ni", "Ni", "Ni", "Ni", "Si", "Si", "Si", "Si", "Si", "Si", "Si", "Ni", "Ni", "Si", "Ni", "Ni", "Sc", "Sc", "Sc", "Sc", "Sc", "Sc", "Sc", "Sc", "Ge", "Ge", "Ge", "Ge", "Ge", "Ge", "Ge", "Ge", "Sc", "Sc", "Ge", "Ge", "Ge", "Ge", "Ge", "Ge", "Ge", "Ge", "Ge", "Ge", "Ge", "Ge", "Ge", "Ge", "Ge", "Ge", "Ge", "Ge", "Ge", "Ge", "Ge", "Ge", "Ge", "Ge", "Ge", "Ge", "Ge", "Ge", "Ge", "Ge", "Ge", "Ge", "Ge", "Ge", "Ge", "Ge", "Ge", "Ge", "Ge", "Ge", "Ge", "Ge", "Ge", "Ge", "Ge", "Ge", "Ge", "Ge", "Ge", "Ge", "Ge", "Ge", "Ge", "Ge", "Ge", "Ge", "Ge", "Ge", "Ge", "Ge", "Ge", "Ge", "Ge", "Ge", "Ge", "Ge", "Ge", "Ge", "Ge", "Ge", "Ge", "Ge", "Ge", "Ge", "Ge", "Ge", "Ge", "Ge", "Ge", "Ge", "Ge", "Ge", "Ge", "Ge", "Ge", "Ge", "Ge", "Ge", "Ge", "Ge", "Ni", "Ge", "Ge", "Sc", "Sc", "Sc", "Sc", "Sc", "Sc", "Sc", "Sc", "Ni", "Ni", "Ni", "Ni", "Si", "Si", "Si", "Si", "Si", "Si", "Si", "Si", "Ni", "Ni", "Ni", "Ni", "Sc", "Sc", "Sc", "Sc", "Sc", "Sc", "Sc", "Sc", "Ni", "Ni", "Ni", "Ni", "Si", "Si", "Si", "Si", "Si", "Si", "Si", "Si", "Ni", "Ni", "Ni", "Ni", "Sc", "Sc", "Sc", "Sc", "Sc", "Sc", "Sc", "Sc", "Ni", "Ni", "Ni", "Ni", "Si", "Si", "Si", "Si", "Si", "Si", "Si", "Si", "Ni", "Ni", "Ni", "Ni", "Sc", "Sc", "Sc", "Sc", "Sc", "Sc", "Sc", "Sc"], "cartesian_positions_angstrom": [[1.26, 5.478, -13.325], [1.255, 11.543, -13.324], [5.293, 6.185, -13.312], [5.298, 0.159, -13.293], [5.195, 8.575, -13.271], [1.164, 3.058, -13.255], [1.218, 9.128, -13.241], [5.177, 2.553, -13.275], [3.29, 5.61, -12.267], [7.309, 6.088, -12.188], [3.277, 11.562, -12.19], [7.239, 8.487, -12.182], [7.179, 2.465, -12.203], [7.339, 0.107, -12.188], [3.228, 9.174, -12.022], [3.191, 3.174, -12.16], [5.52, 10.32, -11.172], [5.456, 4.286, -11.09], [1.471, 1.348, -10.977], [1.485, 7.383, -11.042], [0.985, 4.31, -10.801], [1.058, 10.412, -10.785], [5.008, 7.415, -10.752], [4.817, 1.26, -10.787], [3.332, 5.555, -9.856], [7.167, 2.423, -9.851], [7.318, 8.603, -9.726], [3.292, 9.352, -9.505], [7.261, 6.095, -9.635], [3.153, 3.068, -9.598], [7.029, -0.013, -9.483], [2.46, 11.79, -8.711], [5.914, 9.979, -7.859], [1.946, 6.147, -7.684], [4.136, 8.021, -7.288], [6.382, 4.149, -8.24], [0.222, 8.16, -7.225], [0.332, -0.031, -7.269], [4.337, 0.031, -7.132], [4.05, 3.908, -7.272], [0.413, 4.005, -6.983], [4.028, 1.991, -5.693], [4.035, 6.002, -5.74], [3.975, 10.014, -5.696], [0.04, 1.95, -5.711], [-0.04, 6.089, -5.648], [0.022, 10.089, -5.71], [6.02, 10.033, -4.257], [6.02, 2.007, -4.257], [6.02, 6.02, -4.257], [2.007, 10.033, -4.257], [2.007, 2.007, -4.257], [2.007, 6.02, -4.257], [6.02, 12.04, -2.838], [6.02, 4.013, -2.838], [6.02, 8.027, -2.838], [2.007, 12.04, -2.838], [2.007, 4.013, -2.838], [2.007, 8.027, -2.838], [0.0, 8.027, -1.419], [0.0, 0.0, -1.419], [0.0, 4.013, -1.419], [4.013, 8.027, -1.419], [4.013, 0.0, -1.419], [4.013, 4.013, -1.419], [0.0, 10.033, 0.0], [0.0, 2.007, 0.0], [0.0, 6.02, 0.0], [4.013, 10.033, 0.0], [4.013, 2.007, 0.0], [4.013, 6.02, 0.0], [2.007, 6.02, 1.419], [2.007, 10.033, 1.419], [2.007, 2.007, 1.419], [6.02, 6.02, 1.419], [6.02, 10.033, 1.419], [6.02, 2.007, 1.419], [2.007, 8.027, 2.838], [2.007, 12.04, 2.838], [2.007, 4.013, 2.838], [6.02, 8.027, 2.838], [6.02, 12.04, 2.838], [6.02, 4.013, 2.838], [4.013, 4.013, 4.257], [4.013, 8.027, 4.257], [4.013, 0.0, 4.257], [8.027, 4.013, 4.257], [8.027, 8.027, 4.257], [8.027, 0.0, 4.257], [4.003, 6.014, 5.703], [4.013, 10.032, 5.655], [4.008, 2.013, 5.694], [8.029, 6.014, 5.703], [8.019, 10.03, 5.654], [8.023, 2.015, 5.693], [2.001, 10.029, 7.052], [6.016, 10.019, 7.061], [6.015, 2.034, 7.124], [6.015, 5.979, 7.128], [2.001, 2.031, 7.133], [2.001, 6.005, 7.164], [6.02, 12.017, 8.468], [6.008, 8.023, 8.488], [1.99, 12.009, 8.483], [2.006, 8.076, 8.526], [6.016, 4.006, 8.63], [2.005, 4.0, 8.643], [4.006, 11.949, 9.86], [8.016, 11.938, 9.893], [8.0, 8.118, 9.912], [4.027, 8.128, 9.932], [-0.008, 3.996, 10.113], [4.016, 4.009, 10.117], [4.095, 1.79, 11.402], [0.085, 6.207, 11.425], [7.932, 1.794, 11.436], [4.285, 10.09, 11.448], [3.922, 6.21, 11.461], [7.722, 10.04, 11.46], [2.0, 9.816, 12.645], [1.998, 1.296, 12.819], [6.018, 6.714, 12.83], [6.005, 0.795, 12.873], [1.993, 7.234, 12.94], [5.999, 10.409, 13.023], [1.993, 3.856, 13.096], [6.007, 4.154, 13.104], [0.23, 11.5, 14.046], [4.297, 8.546, 14.061], [4.196, 2.535, 14.16], [0.189, 5.476, 14.166], [3.746, 11.533, 14.247], [7.722, 8.509, 14.287], [7.798, 2.511, 14.334], [3.783, 5.499, 14.339], [6.0, 0.703, 15.296], [1.988, 1.306, 15.309], [6.006, 6.671, 15.324], [1.999, 7.307, 15.347], [1.934, 9.702, 15.362], [5.964, 10.305, 15.357], [1.929, 3.744, 15.551], [5.94, 4.244, 15.556], [-0.007, 0.704, 16.473], [4.02, 7.27, 16.5], [4.008, 1.205, 16.496], [-0.004, 6.766, 16.522], [3.951, 9.712, 16.494], [7.99, 10.31, 16.516], [7.967, 4.342, 16.652], [3.952, 3.632, 16.65], [2.219, 5.485, 17.623], [2.195, 11.48, 17.539], [6.209, 8.54, 17.547], [6.229, 2.485, 17.614], [1.706, 2.44, 17.895], [1.731, 8.472, 17.85], [5.724, 5.532, 17.912], [5.742, 11.533, 17.821], [8.007, 6.668, 18.865], [8.008, 0.637, 18.849], [4.003, 7.332, 18.873], [3.996, 1.304, 18.848], [3.916, 3.712, 18.966], [3.925, 9.743, 18.885], [7.932, 4.254, 18.969], [7.944, 10.268, 18.893], [2.002, 6.73, 20.045], [2.004, 0.689, 20.025], [6.022, 7.286, 20.042], [6.016, 1.231, 20.037], [5.937, 3.645, 20.12], [5.943, 9.694, 20.062], [1.928, 4.321, 20.123], [1.934, 10.327, 20.077], [4.216, 5.47, 21.116], [4.209, 11.482, 21.095], [0.201, 8.527, 21.102], [0.201, 2.495, 21.114], [3.707, 2.447, 21.388], [3.722, 8.48, 21.367], [7.72, 5.518, 21.396], [7.74, 11.529, 21.366], [1.984, 6.668, 22.389], [1.987, 0.638, 22.385], [6.005, 7.328, 22.399], [6.0, 1.295, 22.391], [5.91, 3.701, 22.454], [5.927, 9.737, 22.426], [1.903, 4.259, 22.455], [1.917, 10.272, 22.444], [4.002, 6.722, 23.559], [4.006, 0.69, 23.562], [-0.001, 7.271, 23.569], [-0.007, 1.236, 23.566], [7.926, 3.649, 23.61], [7.941, 9.674, 23.61], [3.924, 4.317, 23.628], [3.942, 10.326, 23.621], [6.208, 5.454, 24.596], [6.218, 11.481, 24.619], [2.214, 8.528, 24.616], [2.191, 2.502, 24.587], [5.712, 2.448, 24.908], [5.709, 8.492, 24.882], [1.695, 5.502, 24.906], [1.716, 11.525, 24.91]]}, "structure_relaxed_in_r2scan": {"lattice_angstrom": [[8.027, 0.0, 0.0], [0.0, 12.04, 0.0], [2.723, 1.16, 39.206]], "species": ["Ni", "Ni", "Ni", "Ni", "Si", "Si", "Si", "Si", "Si", "Si", "Si", "Ni", "Ni", "Si", "Ni", "Ni", "Sc", "Sc", "Sc", "Sc", "Sc", "Sc", "Sc", "Sc", "Ge", "Ge", "Ge", "Ge", "Ge", "Ge", "Ge", "Ge", "Sc", "Sc", "Ge", "Ge", "Ge", "Ge", "Ge", "Ge", "Ge", "Ge", "Ge", "Ge", "Ge", "Ge", "Ge", "Ge", "Ge", "Ge", "Ge", "Ge", "Ge", "Ge", "Ge", "Ge", "Ge", "Ge", "Ge", "Ge", "Ge", "Ge", "Ge", "Ge", "Ge", "Ge", "Ge", "Ge", "Ge", "Ge", "Ge", "Ge", "Ge", "Ge", "Ge", "Ge", "Ge", "Ge", "Ge", "Ge", "Ge", "Ge", "Ge", "Ge", "Ge", "Ge", "Ge", "Ge", "Ge", "Ge", "Ge", "Ge", "Ge", "Ge", "Ge", "Ge", "Ge", "Ge", "Ge", "Ge", "Ge", "Ge", "Ge", "Ge", "Ge", "Ge", "Ge", "Ge", "Ge", "Ge", "Ge", "Ge", "Ge", "Ge", "Ge", "Ge", "Ge", "Ge", "Ge", "Ge", "Ge", "Ge", "Ge", "Ge", "Ni", "Ge", "Ge", "Sc", "Sc", "Sc", "Sc", "Sc", "Sc", "Sc", "Sc", "Ni", "Ni", "Ni", "Ni", "Si", "Si", "Si", "Si", "Si", "Si", "Si", "Si", "Ni", "Ni", "Ni", "Ni", "Sc", "Sc", "Sc", "Sc", "Sc", "Sc", "Sc", "Sc", "Ni", "Ni", "Ni", "Ni", "Si", "Si", "Si", "Si", "Si", "Si", "Si", "Si", "Ni", "Ni", "Ni", "Ni", "Sc", "Sc", "Sc", "Sc", "Sc", "Sc", "Sc", "Sc", "Ni", "Ni", "Ni", "Ni", "Si", "Si", "Si", "Si", "Si", "Si", "Si", "Si", "Ni", "Ni", "Ni", "Ni", "Sc", "Sc", "Sc", "Sc", "Sc", "Sc", "Sc", "Sc"], "cartesian_positions_angstrom": [[1.241, 5.435, -13.303], [1.268, 11.5, -13.319], [5.27, 6.206, -13.309], [5.297, 0.185, -13.313], [5.181, 8.558, -13.261], [1.127, 3.072, -13.254], [1.184, 9.135, -13.24], [5.15, 2.539, -13.263], [3.273, 5.613, -12.263], [7.284, 6.077, -12.192], [3.296, 11.569, -12.187], [7.226, 8.43, -12.184], [7.146, 2.432, -12.206], [7.338, 0.118, -12.23], [3.206, 9.215, -12.071], [3.147, 3.208, -12.183], [5.558, 10.316, -11.187], [5.428, 4.287, -11.074], [1.454, 1.347, -10.994], [1.457, 7.39, -11.045], [0.926, 4.294, -10.754], [1.024, 10.421, -10.79], [4.961, 7.439, -10.704], [4.778, 1.242, -10.768], [3.272, 5.582, -9.854], [7.171, 2.385, -9.854], [7.311, 8.591, -9.684], [3.318, 9.434, -9.547], [7.206, 6.092, -9.652], [3.136, 3.092, -9.576], [7.022, -0.014, -9.445], [2.419, 11.826, -8.678], [5.872, 10.006, -7.888], [1.938, 6.158, -7.625], [4.159, 8.021, -7.295], [6.44, 4.115, -8.211], [0.323, 8.222, -7.239], [0.286, -0.025, -7.228], [4.335, 0.061, -7.145], [4.078, 3.868, -7.288], [0.48, 3.979, -6.974], [4.029, 1.981, -5.674], [4.035, 5.999, -5.74], [3.982, 10.022, -5.7], [0.034, 1.957, -5.692], [-0.051, 6.095, -5.672], [0.015, 10.085, -5.691], [6.02, 10.033, -4.257], [6.02, 2.007, -4.257], [6.02, 6.02, -4.257], [2.007, 10.033, -4.257], [2.007, 2.007, -4.257], [2.007, 6.02, -4.257], [6.02, 12.04, -2.838], [6.02, 4.013, -2.838], [6.02, 8.027, -2.838], [2.007, 12.04, -2.838], [2.007, 4.013, -2.838], [2.007, 8.027, -2.838], [0.0, 8.027, -1.419], [0.0, 0.0, -1.419], [0.0, 4.013, -1.419], [4.013, 8.027, -1.419], [4.013, 0.0, -1.419], [4.013, 4.013, -1.419], [0.0, 10.033, 0.0], [0.0, 2.007, 0.0], [0.0, 6.02, 0.0], [4.013, 10.033, 0.0], [4.013, 2.007, 0.0], [4.013, 6.02, 0.0], [2.007, 6.02, 1.419], [2.007, 10.033, 1.419], [2.007, 2.007, 1.419], [6.02, 6.02, 1.419], [6.02, 10.033, 1.419], [6.02, 2.007, 1.419], [2.007, 8.027, 2.838], [2.007, 12.04, 2.838], [2.007, 4.013, 2.838], [6.02, 8.027, 2.838], [6.02, 12.04, 2.838], [6.02, 4.013, 2.838], [4.013, 4.013, 4.257], [4.013, 8.027, 4.257], [4.013, 0.0, 4.257], [8.027, 4.013, 4.257], [8.027, 8.027, 4.257], [8.027, 0.0, 4.257], [4.001, 6.015, 5.705], [4.016, 10.03, 5.653], [4.007, 2.009, 5.69], [8.032, 6.017, 5.702], [8.023, 10.029, 5.653], [8.028, 2.012, 5.692], [2.006, 10.029, 7.048], [6.02, 10.017, 7.058], [6.015, 2.012, 7.114], [6.017, 5.99, 7.128], [2.006, 2.014, 7.134], [2.0, 6.022, 7.166], [6.027, 12.006, 8.477], [6.015, 8.031, 8.498], [1.999, 11.998, 8.49], [2.007, 8.09, 8.538], [6.009, 3.994, 8.596], [2.0, 3.998, 8.611], [4.013, 11.942, 9.876], [8.027, 11.913, 9.898], [8.002, 8.114, 9.936], [4.034, 8.142, 9.943], [-0.018, 3.98, 10.073], [4.009, 4.017, 10.082], [4.102, 1.823, 11.371], [0.106, 6.157, 11.397], [7.956, 1.794, 11.409], [4.315, 10.09, 11.468], [3.936, 6.205, 11.442], [7.712, 10.032, 11.483], [2.018, 9.786, 12.634], [2.021, 1.284, 12.808], [6.039, 6.689, 12.795], [6.026, 0.826, 12.862], [2.006, 7.244, 12.967], [6.014, 10.47, 13.047], [1.996, 3.858, 13.123], [6.017, 4.168, 13.136], [0.289, 11.493, 14.063], [4.363, 8.551, 14.075], [4.215, 2.526, 14.164], [0.214, 5.497, 14.167], [3.725, 11.523, 14.307], [7.695, 8.52, 14.324], [7.805, 2.517, 14.4], [3.781, 5.512, 14.383], [6.003, 0.687, 15.275], [1.995, 1.368, 15.345], [6.007, 6.642, 15.33], [1.998, 7.332, 15.368], [1.941, 9.677, 15.375], [5.973, 10.337, 15.374], [1.931, 3.763, 15.566], [5.935, 4.253, 15.576], [-0.007, 0.684, 16.488], [4.015, 7.297, 16.511], [4.024, 1.226, 16.511], [0.009, 6.743, 16.539], [3.96, 9.692, 16.494], [8.002, 10.33, 16.512], [7.967, 4.368, 16.658], [3.952, 3.599, 16.652], [2.236, 5.489, 17.631], [2.212, 11.485, 17.535], [6.221, 8.545, 17.53], [6.242, 2.489, 17.62], [1.698, 2.44, 17.901], [1.727, 8.469, 17.87], [5.72, 5.537, 17.918], [5.744, 11.542, 17.836], [7.993, 6.65, 18.872], [7.997, 0.62, 18.861], [3.994, 7.358, 18.868], [3.985, 1.326, 18.855], [3.918, 3.706, 18.963], [3.926, 9.74, 18.88], [7.934, 4.267, 18.967], [7.955, 10.281, 18.883], [1.994, 6.724, 20.05], [2.0, 0.678, 20.025], [6.014, 7.3, 20.037], [6.007, 1.245, 20.042], [5.946, 3.625, 20.097], [5.955, 9.674, 20.034], [1.937, 4.345, 20.108], [1.94, 10.351, 20.058], [4.221, 5.47, 21.106], [4.211, 11.474, 21.082], [0.197, 8.531, 21.091], [0.205, 2.506, 21.103], [3.696, 2.443, 21.384], [3.709, 8.475, 21.36], [7.702, 5.525, 21.389], [7.726, 11.533, 21.36], [1.96, 6.652, 22.383], [1.971, 0.618, 22.375], [5.983, 7.347, 22.39], [5.976, 1.308, 22.386], [5.912, 3.685, 22.428], [5.924, 9.723, 22.403], [1.902, 4.286, 22.429], [1.909, 10.28, 22.413], [3.981, 6.716, 23.548], [3.997, 0.676, 23.546], [-0.022, 7.275, 23.551], [-0.026, 1.252, 23.542], [7.931, 3.63, 23.587], [7.942, 9.643, 23.583], [3.928, 4.335, 23.595], [3.941, 10.353, 23.588], [6.194, 5.45, 24.566], [6.224, 11.473, 24.589], [2.2, 8.532, 24.585], [2.19, 2.512, 24.53], [5.691, 2.443, 24.885], [5.681, 8.493, 24.866], [1.664, 5.504, 24.881], [1.694, 11.528, 24.869]]}}], "notes_on_the_results": {"notes": ["in all of its cells the two crystals have mixed, so the interface isn't abrupt: the barrier there is that of the mixed layer found, and not of the contact's own crystal and face, and the interface energy includes the heat of that reaction, as far as this thin cell and short search let it go", "the search could add or remove atoms at the chemical potentials given, as if from a reservoir, and the interface energy includes what that gained; had the two crystals been their only source, with pure elements left over, the same cells would give 2.06 J/m², or less if those elements reacted in turn"]}, "run_times": ["structure search with the learned potential PET-MAD, 2 runs (198 to 207 atoms): 782 to 1,301 s each on 16 vCPUs (AMD EPYC, Intel Xeon).", "r²SCAN relaxation in our DFT code (198 atoms): 426 s on 16 vCPUs (AMD EPYC).", "r²SCAN single point in our DFT code (198 atoms): 406 s on 60 vCPUs (AMD EPYC).", "r²SCAN relaxation in our DFT code (207 atoms): 173 s on 60 vCPUs (Intel Xeon).", "r²SCAN single point in our DFT code (207 atoms): 178 s on 60 vCPUs (AMD EPYC)."]}